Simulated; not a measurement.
{"film": "W", "face": "W(110)", "precursor": "WBr5", "co_reactants": ["NH3"], "about": "A calculated cycle of thermal atomic layer deposition (ALD), in growth on one face of the film itself, so it says nothing of nucleation on another material. Its values are calculated, and use a measurement only where they say so. The precursor and the process may never have been tried, and volatility wasn't calculated. * marks an adsorbed species, (g) a gas and (s) a solid. Formulas show which atoms are joined, and no multiple bonds.", "caveat": "In rev-vdW-DF2's tests of this slab with Cl, CO and an adatom, a finer k-mesh than the energies' moved an energy of adsorption by up to 0.04 eV (2.1%), a wider cell (where the site was the same) by 0.010 eV (0.5%), and more held layers by 0.02 eV (0.8%), where the percentages are of those energies' mean size.", "series": ["Thermal ALD on W(110) with NH3, in which the metal's precursor changes", "Thermal ALD on W(110) from WBr5, in which the co-reactant changes", "Thermal ALD from WBr5 and NH3, in which the film or its face changes"], "conditions": "WBr5 at 10 Pa for 2 s, then NH3 at 100 Pa for 10 s, each followed by 5 s in vacuum.", "method": {"slab": "The slab was cut from the crystal at rev-vdW-DF2's lattice (a = 3.172 Å), and is 6.7 Å thick, with its lowest 50% of atoms held.", "dft": "Plane-wave PAW DFT in our DFT code. Each adsorbed fragment and each step was calculated alone on a slab about 11 to 14 Å wide. Learned potentials proposed poses and paths, and rev-vdW-DF2 gave the structures and the adsorbates' harmonic vibrations. r²SCAN+rVV10, optB88-vdW and RPBE are single points on those. optB88-vdW is close kin to rev-vdW-DF2, so their agreement shows little. RPBE has no dispersion, and can leave a molecule unbound on those structures, which acts as a false barrier to its landing, so its kinetics means little for bulky precursors.", "network": "The steps were listed by rule: the loss of each ligand, the scissions of small fragments, chosen transfers of H and of ligands, and the ways to volatile products. A step outside that list may be faster. A metal complex or silane that any of our cycles doses is taken only in the pose in which it lands, even where a step makes it on the face. Some have a form that is lower by 0.2 to about 2 eV, so such a step can be far too slow.", "rates": "Harmonic transition-state theory, on the adsorbates' own modes less a saddle's lowest, with those under 50 cm⁻¹ raised to that, and ideal gases with their full entropy. There's no tunnelling, and equivalent paths count once. Diffusion and a molecule's landing in its adsorbed state are assumed to have no barrier. An atom joins or leaves a solid, with no barrier, as a bare adatom. On a flat face a lone one usually lies well above the solid, so the last ligand may leave more easily at a real step or island. A metal atom can also do so with one of the face's O, as at a kink, and in a further run with one halogen. Either can give etching, which may or may not be real. Where DFT's layers of a compound film's own elements, or of Al or Zn, gather into islands, atoms also pass straight between those and the solids, which can speed etching as well as growth, though a step's values are a lone adatom's. Other atoms first have to leave theirs.", "simulation": "Our own mean-field rate equations, with 15 sites a nm² and nothing fitted to measurements, ran from the clean face for up to 100 cycles. Residues can go on building up for thousands, so even a growth that isn't marked as still changing may later fall, or stop. By-products never return, one with a metal, Si or B but no C or H leaves no faster than its vapour pressure in that functional allows (where it isn't also a reactant, and the calculated solids and 100 Pa of O2 can make it up; RPBE's is often many powers of ten above the others', and can give false etching), and the face keeps its structure. In a cycle, residues stay on top and block the face, and a solid that their chemical potentials favour is only noted. The precursor was also run by itself, on the steps that all its cycles on this face share, and once more with its metal's carbides, nitrides, oxides and phosphides free to grow and one atomic layer of the film within reach. Any carbon of its own can also become graphite, with no barrier, in a third such run, and in no other. In those three its own O, and its N except on a nitride, are crowded as its other fragments are. No other solid has a surface of its own, so the model can miss the growth of an oxide that ends a real window. The cycles ended sooner only where they repeated exactly, or were very slow to integrate. Any others are marked as still changing if their deposit varied by over 5% plus 0.005 atoms a nm² in the last 30, unless they swing. A swing's mean can depend on the time steps. Bare foreign adatoms that are under 1e-20 a site name no solid, unless the face also holds islands of them, or bare carbon chains. A gas whose solids weren't calculated is assumed to have another halide's vapour pressure: WBr3 takes WCl3's and WBr4 takes WCl4's. In rev-vdW-DF2 at 300 °C, 37 pairs of one metal's like chlorides, bromides and iodides, of which at least one was under 100 Pa, differed by a mean 0.8 powers of ten (6% of the free energy of vaporisation), and Mo's and Rh's fluorides by up to 4.", "crowding": "A fragment's binding weakens as in DFT's layers of it, or of one with the same two or more atoms other than H, and steeply beyond the densest, which a small cell can make too sharp for a large ligand. Any other, and NH3, is raised by the layer's spreading pressure times its van der Waals footprint, and if it's volatile by at most its binding. Any attraction in DFT's layers is left out, unless single atoms gather into islands. A gas with a calculated vapour pressure counts as volatile above 1e-4 Pa, a sharp switch that can itself start or stop the growth. Only this cycle's own layers lend their curves, so another cycle on this face may crowd the same fragment differently. A molecule that may lie on top of the layer takes almost no room, so one that evaporates slowly can pile up past a layer. A metal complex's saddle is raised as its reactants are, and any other by the mean of its two sides. There are no hydrogen bonds between unlike species, so NH3 and H2O are hindered too much. In 5678 of our rev-vdW-DF2 calculations of a fragment or a saddle in a layer of another, made after this rule was chosen, the mean rise was 0.52 eV, and 0.80 eV by this rule, whose mean error was 0.50 eV (77% of the rises' mean size). 40% of those layers were of O, CO, Cl or F, and 75% on pure metals. A full layer can jam, since a step's products need their whole size in it, which can give a false lack of growth. Growth can be very sensitive to those sizes: making one residue 7% smaller cut one cycle's a hundredfold, and giving fragments that differ only in H their own sizes, in place of one, moved some onsets by over 200 K, in several functionals alike. The model also assumes that H crowds only H, that bare metal atoms crowd only each other, that a co-reactant's own O, N, halogen, Si, B, Al or Zn species crowd only each other (but for O beside a halide or oxide precursor), and that all the rest crowd each other. In DFT's layers those groups do crowd each other. The assumption stands in for a real layer's defects and for reactions on top of it, so the groups' amounts can add up to more than a real face holds. One further run has a single group."}, "checks_against_measurements": ["This model missed our pass mark against published processes (70% of each outcome right, and temperatures within 50 K, better than guessing their median and 75% in order). So did an earlier version, whose cases guided its changes. It ran at its own doses, on flat faces, and is fitted to no case, but wasn't built blind to any. Growth counted, self-limited or not, at any temperature that the paper tried, unless one foreign solid stayed favoured. The figures are rev-vdW-DF2's. Its new cases are too few for a pass. Of 6 processes that grew the metal, it grew it in 3, but all of those are just old cases with one more dose. In 6 that grew an oxide or a nitride, it grew no metal, but nothing else either. For 7 precursors, its temperatures of decomposition were a mean 219 K from the published ones (42% of the absolute temperature; +162 K with its sign), or 120 K (23%; +40 K) if their carbon can become graphite, against 85 K for guessing their median. Many of the published ones are only upper bounds, and one is disputed. On the old cases, which are no test of the changes, it grew the metal in 19 of the 24 that did (RPBE in 4, and rev-vdW-DF2 in 2 if every adsorbate crowds every other), and wrongly in 3 of the 11 that didn't. It was off by 78 K (16%; +58 K) in 18 lowest reported temperatures of growth, against 47 K for guessing, and by 267 K (50%; +255 K) in 8 of decomposition, or 126 K (24%; +37 K) with graphite, against 86 K. Temperatures outside 50 to 650 °C count as those ends, and without graphite 9 of the 15 precursors didn't decompose below 650 °C. Most of the processes that grew the metal burn the ligands of Ru, Rh or Ir, and none confirms the model's growth from a chloride, or of a silicide or an aluminide.", "The model also missed our pass mark on published processes for Co, Cu, Ni, Pt, W and four nitrides, with no silicide or aluminide among them. They were listed beforehand, but the model was then changed after runs on closely related cycles, and a few weren't calculated. In rev-vdW-DF2 it grew the metal in 13 of 15 that did (7 if every adsorbate crowds every other, and 4 in RPBE), though two of those were only a Cu precursor's own decomposition. The count stayed at 13 until more of nitrogen's steps were added, which made it 14, but that came after these results had been seen, so the gain is no test. It grew the metal in just 2 of 12 more that had been set aside as poorer tests. It grew a conducting nitride in 2 of 10 that did, and only from 450 °C. Of 28 that gave an oxide, another nitride or nothing, it wrongly grew the conductor in 11 (4 with that crowding), and nothing in 14. With O₂ or O₃ as the only co-reactant, all 12 processes of Co, Cu, Ni and W really gave oxides, but it gave the metal in 7. It was off by a mean 122 K (23% of the absolute temperature; +89 K with its sign) in 11 lowest reported temperatures of growth, most of all on the nitrides, against 79 K for guessing their median. In 11 temperatures of decomposition, many only bounds and none on Cu or Ni, it was off by 264 K (51%; +264 K), or 135 K (26%; +84 K) with graphite, against 66 K. Those figures count as 650 °C the 2 that didn't grow below that, and the 7 that didn't decompose (1 with graphite).", "Against the tabulated enthalpies of 26 whole reactions of 12 precursors (halides, carbonyls and RuO₄), for each molecule of precursor, the mean absolute error was 1.57 eV (47% of the mean size) in rev-vdW-DF2, 1.59 (47%) in r²SCAN+rVV10, 1.94 (57%) in optB88-vdW and 1.76 (52%) in RPBE. Every one was too far uphill in every method, so the methods' spread doesn't show this error. VASP repeated three of them in all but RPBE, and was a further 0.05 to 0.36 eV uphill (2% to 13% of the error). In rev-vdW-DF2, 93 differences between them of over 0.3 eV (5.1 on average) were 15% off, and 95% had the right sign. So rev-vdW-DF2 missed our pass mark (0.5 eV and 15%). For 3 that burn two precursors' ligands, the mean absolute error was 5.53 eV (8.9% of the mean size) in rev-vdW-DF2, 4.46 (7.1%) in r²SCAN+rVV10, 5.67 (9.1%) in optB88-vdW and 4.88 (7.8%) in RPBE. So rev-vdW-DF2 missed our pass mark (the same).", "Against 15 barriers of small molecules on Ru, Rh, Ir and NiAl, derived from measurements (three are those of functionals that match molecular beams, one of them RPBE), the mean absolute error was 0.41 eV (46% of the mean size) in rev-vdW-DF2, 0.50 (55%) in r²SCAN+rVV10, 0.35 (39%) in optB88-vdW and 0.16 (18%) in RPBE. On average rev-vdW-DF2 put the 7 from the gas 0.56 eV (77%) too low, the 5 splittings on the surface 0.29 eV (31%) too low and the 3 recombinations 0.28 eV (22%) too high. In rev-vdW-DF2, 29 differences between them of over 0.2 eV (0.87 on average) were 58% off, and 86% had the right sign. So rev-vdW-DF2 missed our pass mark (0.2 eV and 25%, with differences under 50% off and 85% right in sign). RPBE met it. Trends between faces are barely tested. No measured case had a halogen, a precursor or a large ligand, or was on Mo or a silicide.", "Against 9 binding energies of H, O and small molecules on Ru, Rh and Ir, derived from measurements, the mean absolute error was 0.33 eV (29% of the mean size) in rev-vdW-DF2, 0.49 (43%) in r²SCAN+rVV10, 0.33 (29%) in optB88-vdW and 0.29 (25%) in RPBE. In rev-vdW-DF2, all of them were too strong. RPBE's error is mostly that of NH₃ and two alkanes, which it binds too weakly or not at all. In rev-vdW-DF2, 7 differences between them of over 0.2 eV (0.61 on average) were 25% off, and 100% had the right sign. So rev-vdW-DF2 missed our pass mark (0.2 eV and 25%, with differences under 50% off and 85% right in sign). Trends between faces are barely tested. No measured case had a halogen, a precursor or a large ligand, or was on Mo or a compound."], "this_network": {"fragments": 21, "steps": {"with a saddle": 26, "with an estimated top": 1, "dropped, since a fragment of theirs falls apart by itself": 3}, "layers": 6}, "how_steps_are_given": "Each functional's list is the reaction energy and the barrier (electronic, in eV), and log10 of the rate constant per second at 200, 300 and 400 °C. All are for the bare face, and count from reactants that lie apart, so crowding changes them. A rate is the constant times each reactant's coverage, and a landing's is for one site at its dose's pressure. The bonds and the prefactor are rev-vdW-DF2's, and the prefactor goes with the electronic barrier at 300 °C. The lists of fastest steps rank only scissions, chosen transfers and desorption, and not additions or most other reverse steps, which may be faster.", "cycle": {"simulation": "rev-vdW-DF2's at 400 °C", "outcome": "no growth of W", "route": "A closed route for one unit of film, which doesn't run at any useful rate. It's pieced together from the commonest steps in any of that simulation's cycles, with a preference for taking up a co-reactant and for ordinary by-products.", "net": {"reaction": "WBr5(g) + 5/3 NH3(g) → W(s) + 5/6 N2(g) + 5 HBr(g)", "electronic energy, and free energy at 200, 300 and 400 °C with each gas at 1 bar, in eV": {"rev-vdW-DF2": [2.32, -0.22, -0.62, -1.03], "r²SCAN+rVV10": [2.65, 0.12, -0.29, -0.7], "optB88-vdW": [2.59, 0.05, -0.35, -0.76], "RPBE": [2.1, -0.44, -0.84, -1.25]}, "agreement": "The functionals agree on the sign at 300 °C, where they differ by up to 0.55 eV, or 105% of its mean size.", "by_other_methods": {"about": "Enthalpy at 298 K, partly from measurement. The gases and the solid's free atoms are in each method, in Gaussians, with rev-vdW-DF2's vibrations. The atoms condense by their elements' measured enthalpies of sublimation (CRC Handbook, 2000), and a compound forms from its elements in rev-vdW-DF2. It has no spin–orbit coupling, whose lowering of a heavy atom would put deposition further downhill. No rate or simulation uses it. Against the tabulated enthalpies of 12 reductions of gaseous halides and oxides by H₂, the mean absolute error was 0.46 eV (20% of the mean size) in ωB97M-V, 0.55 (23%) in ωB97M(2) and 0.35 (15%) in CCSD(T). So ωB97M-V missed our pass mark (0.5 eV and 15%). On the 26 reactions by which the slabs' methods were checked, the mean absolute error was 0.72 eV (21% of the mean size) in ωB97M-V, 0.85 (25%) in ωB97M(2) and 0.32 (9.4%) in CCSD(T). On the 3 that burn ligands, the mean absolute error was 1.68 eV (2.7% of the mean size) in ωB97M-V, 1.68 (2.7%) in ωB97M(2) and 0.32 (2.1%) in CCSD(T) (on the 1 that gave a value). No scored case had Rh or Ir.", "enthalpy_at_25_°C_eV": {"CCSD(T)": 1.02, "ωB97M-V": 0.77, "ωB97M(2)": 1.52}}}, "doses": [{"dose": "WBr5", "sum": "WBr5(g) → W(s) + 5 Br*", "steps": [{"step": "WBr5(g) → WBr5*", "rev-vdW-DF2": [-6.15, 0.0, 3.5, 3.5, 3.4], "r²SCAN+rVV10": [-6.75, 0.0, 3.5, 3.5, 3.4], "optB88-vdW": [-5.93, 0.0, 3.5, 3.5, 3.4], "RPBE": [-3.9, 0.0, 3.5, 3.5, 3.4]}, {"step": "WBr5* → WBr2* + 3 Br*, with no saddle by assumption", "note": "Many starts of WBr5* fell apart as they relaxed on the learned potential PET-MAD, so the simulation lets it split and rejoin with no saddle, beside any path that has one. DFT didn't test that.", "reaction_energy_eV": {"rev-vdW-DF2": -2.55, "r²SCAN+rVV10": -2.72, "optB88-vdW": -2.51, "RPBE": -2.64}}, {"step": "WBr2* → WBr* + Br*", "rev-vdW-DF2": [0.02, 0.46, 7.9, 8.7, 9.3], "r²SCAN+rVV10": [-0.11, 0.44, 8.1, 8.9, 9.5], "optB88-vdW": [0.03, 0.49, 7.5, 8.4, 9.1], "RPBE": [-0.17, 0.55, 7.0, 8.0, 8.7], "bonds_at_the_saddle": "W–Br 2.93 Å", "log10_prefactor": 12.8}, {"step": "WBr* → W* + Br*", "rev-vdW-DF2": [-0.19, 0.23, 10.0, 10.4, 10.7], "r²SCAN+rVV10": [-0.2, 0.29, 9.4, 9.9, 10.3], "optB88-vdW": [-0.12, 0.26, 9.7, 10.2, 10.5], "RPBE": [0.14, 0.54, 6.8, 7.7, 8.4], "bonds_at_the_saddle": "W–Br 2.94 Å", "log10_prefactor": 12.5}, {"step": "W* → W(s)", "reaction_energy_eV": {"rev-vdW-DF2": -1.3, "r²SCAN+rVV10": -1.36, "optB88-vdW": -1.22, "RPBE": -1.2}}]}, {"dose": "NH3", "sum": "5/3 NH3(g) + 5 Br* → 5/6 N2(g) + 5 HBr(g)", "steps": [{"step": "NH3(g) → NH3*", "times": "5/3", "rev-vdW-DF2": [-1.21, 0.0, 5.3, 5.2, 5.2], "r²SCAN+rVV10": [-1.33, 0.0, 5.3, 5.2, 5.2], "optB88-vdW": [-1.2, 0.0, 5.3, 5.2, 5.2], "RPBE": [-0.76, 0.0, 5.3, 5.2, 5.2]}, {"step": "NH3* + N* → NH2* + NH*", "times": "5/3", "rev-vdW-DF2": [-0.66, 0.54, 7.7, 8.4, 8.9], "r²SCAN+rVV10": [-0.66, 0.58, 7.2, 8.0, 8.6], "optB88-vdW": [-0.64, 0.56, 7.4, 8.2, 8.7], "RPBE": [-0.48, 0.65, 6.5, 7.4, 8.1], "bonds_at_the_saddle": "N–H 1.23 Å, N–H 1.42 Å", "log10_prefactor": 13.1}, {"step": "NH2* → NH* + H*", "times": "5/3", "rev-vdW-DF2": [-0.98, 0.58, 9.0, 9.8, 10.3], "r²SCAN+rVV10": [-1.17, 0.51, 9.7, 10.3, 10.8], "optB88-vdW": [-0.92, 0.66, 8.1, 9.0, 9.7], "RPBE": [-0.89, 0.66, 8.2, 9.1, 9.7], "bonds_at_the_saddle": "N–H 1.23 Å", "log10_prefactor": 14.8}, {"step": "NH* → H* + N*", "times": "10/3", "rev-vdW-DF2": [-0.22, 1.24, 1.7, 3.7, 5.2], "r²SCAN+rVV10": [-0.34, 1.28, 1.3, 3.4, 4.9], "optB88-vdW": [-0.2, 1.29, 1.2, 3.3, 4.8], "RPBE": [-0.24, 1.24, 1.7, 3.7, 5.2], "bonds_at_the_saddle": "N–H 1.36 Å", "log10_prefactor": 14.7}, {"step": "Br* + H* → HBr*", "times": "5", "rev-vdW-DF2": [2.5, 2.52, -13.0, -8.4, -5.1], "r²SCAN+rVV10": [2.79, 2.8, -16.0, -10.8, -7.1], "optB88-vdW": [2.44, 2.51, -12.9, -8.2, -5.0], "RPBE": [2.34, 2.49, -12.7, -8.1, -4.8], "bonds_at_the_saddle": "Br–H 1.53 Å", "log10_prefactor": 13.8}, {"step": "HBr* → HBr(g)", "times": "5", "rev-vdW-DF2": [0.45, 0.45, 10.1, 10.8, 11.3], "r²SCAN+rVV10": [0.53, 0.53, 9.3, 10.1, 10.7], "optB88-vdW": [0.45, 0.45, 10.0, 10.7, 11.2], "RPBE": [0.0, 0.0, 13.0, 13.1, 13.1], "log10_prefactor": 14.7}, {"step": "2 N* → N2*", "times": "5/6", "rev-vdW-DF2": [2.17, 2.52, -13.3, -8.6, -5.3], "r²SCAN+rVV10": [2.31, 2.74, -15.6, -10.6, -7.0], "optB88-vdW": [2.24, 2.54, -13.4, -8.8, -5.5], "RPBE": [2.15, 2.49, -12.9, -8.3, -5.1], "bonds_at_the_saddle": "N–N 1.79 Å", "log10_prefactor": 13.5}, {"step": "N2* → N2(g)", "times": "5/6", "rev-vdW-DF2": [1.7, 1.7, -1.6, 1.5, 3.6], "r²SCAN+rVV10": [2.02, 2.02, -5.1, -1.4, 1.2], "optB88-vdW": [1.55, 1.55, 0.0, 2.8, 4.8], "RPBE": [0.9, 0.9, 6.9, 8.5, 9.7], "log10_prefactor": 16.4}]}]}, "competing_reactions": {"fastest_steps_of_each_reactant_and_ligand": {"WBr5*": [{"step": "WBr5* → WBr2* + 3 Br*, with no saddle by assumption", "values": "as above"}, {"step": "WBr5* → WBr4* + Br*", "note": "In DFT further bonds parted beyond its top.", "rev-vdW-DF2": [-1.13, 0.02, 12.1, 12.1, 12.1], "r²SCAN+rVV10": [-1.24, 0.02, 12.1, 12.1, 12.1], "optB88-vdW": [-1.11, 0.03, 12.0, 12.0, 12.1], "RPBE": [-1.01, 0.05, 11.8, 11.9, 12.0], "bonds_at_the_saddle": "W–Br 2.79 Å", "log10_prefactor": 12.3}, {"step": "WBr5* → WBr5(g)", "rev-vdW-DF2": [6.15, 6.15, -46.5, -35.2, -27.4], "r²SCAN+rVV10": [6.75, 6.75, -52.9, -40.5, -31.9], "optB88-vdW": [5.93, 5.93, -44.2, -33.3, -25.8], "RPBE": [3.9, 3.9, -22.5, -15.5, -10.6], "log10_prefactor": 18.8}], "NH3*": [{"step": "NH3* + N* → NH2* + NH*", "values": "as above"}, {"step": "NH3* → NH2* + H*", "rev-vdW-DF2": [-0.87, 0.86, 4.8, 6.1, 7.0], "r²SCAN+rVV10": [-1.01, 0.85, 4.9, 6.1, 7.0], "optB88-vdW": [-0.84, 0.92, 4.1, 5.5, 6.5], "RPBE": [-0.72, 1.0, 3.3, 4.8, 5.9], "bonds_at_the_saddle": "N–H 1.33 Å", "log10_prefactor": 13.6}, {"step": "NH3* → NH3(g)", "rev-vdW-DF2": [1.21, 1.21, 3.5, 5.5, 6.9], "r²SCAN+rVV10": [1.33, 1.33, 2.2, 4.4, 6.0], "optB88-vdW": [1.2, 1.2, 3.6, 5.6, 7.0], "RPBE": [0.76, 0.76, 8.3, 9.5, 10.3], "log10_prefactor": 16.2}]}, "the_precursor_alone": {"about": "One dose and purge of the precursor on the clean face at 400 °C, in rev-vdW-DF2's simulation.", "gases_given_off_less_taken_up_per_nm2": {"WBr5(g)": -1800, "WBr4(g)": 1800, "Br2(g)": 890, "Br(g)": 0.23}, "left_on_each_nm2": {"Br*": 8.7}, "doubt": "For its gases to leave at 400 °C, the model's crowding has to weaken their binding: WBr4's by at least 3.2 eV, Br2's by at least 3.0 eV and Br's by at least 1.8 eV. On a real face they may stay, or react in another way.", "one_of_its_routes": "WBr5(g) → WBr4(g) + 1/2 Br2(g)", "steps": [{"step": "WBr5(g) → WBr5*", "values": "as above"}, {"step": "WBr5* → WBr4* + Br*", "values": "as above"}, {"step": "WBr4* → WBr4(g)", "rev-vdW-DF2": [5.88, 5.88, -43.3, -32.6, -25.1], "r²SCAN+rVV10": [6.17, 6.17, -46.4, -35.1, -27.2], "optB88-vdW": [5.68, 5.68, -41.2, -30.8, -23.6], "RPBE": [3.65, 3.65, -19.6, -13.0, -8.4], "log10_prefactor": 19.1}, {"step": "2 Br* → Br2(g)", "times": "1/2", "note": "No minimum was found for Br2*, whose pieces stand for it.", "rev-vdW-DF2": [5.32, 5.32, -40.1, -30.3, -23.5], "r²SCAN+rVV10": [5.9, 5.9, -46.3, -35.5, -27.9], "optB88-vdW": [5.25, 5.25, -39.3, -29.7, -23.0], "RPBE": [4.37, 4.37, -29.9, -22.0, -16.4], "log10_prefactor": 16.4}]}, "by_thermodynamics": {"about": "Each reactant's most favourable overall reaction by itself or with the film, whatever its rate, among the calculated solids and this network's gases, by rev-vdW-DF2's free energy at 300 °C.", "WBr5": "none", "NH3": {"reaction": "2 W(s) + NH3(g) → W2N(s) + 3/2 H2(g)", "electronic energy, and free energy at 200, 300 and 400 °C with each gas at 1 bar, in eV": {"rev-vdW-DF2": [0.04, -0.4, -0.43, -0.46], "r²SCAN+rVV10": [0.22, -0.22, -0.25, -0.29], "optB88-vdW": [-0.04, -0.48, -0.51, -0.54], "RPBE": [0.71, 0.27, 0.24, 0.21]}, "agreement": "The functionals disagree on the sign at 300 °C, where they differ by up to 0.75 eV, or 210% of its mean size."}}, "decomposition_in_the_gas": {"method": "Single points in Gaussian bases in our DFT code, on PBE0-D3(BJ) structures, for the single steps that a search with the learned potential OrbMol-v2 found likeliest. Saddles have transition-state theory's rates, and bonds that break without one a ceiling, from rejoining at every collision. The rates are for 10 Pa of the vapour in 100 Pa of N2, and are forward ones alone, so less is lost where the products rejoin. Surfaces, chains and routes of several steps aren't counted, and can be far faster. Against 5 measured rates of silanes' and aluminium alkyls' eliminations at high pressure, the rates were off by a mean factor of 18.1 in ωB97M-V, 19.8 in PBE0-D3(BJ) and 86.0 in r²SCAN-D4. As free-energy barriers, in ωB97M-V, 8 differences between them of over 0.2 eV (0.68 on average) were 29% off, and 100% had the right sign. So ωB97M-V missed our pass mark (tenfold, with differences under 50% off and 85% right in sign). No transition metal's rate was checked, nor the slowing at low pressure. These rates aren't in the simulation.", "WBr5": {"fastest_at_400_°C": "WBr5 → WBr4 + Br", "log10 of a ceiling on the calculated channels' forward rate per second at 200, 300 and 400 °C": {"ωB97M-V": [-2.6, 0.2, 1.9], "PBE0-D3(BJ)": [-5.3, -1.8, 0.4], "r²SCAN-D4": [-6.3, -2.6, -0.2], "ωB97M(2)": [-5.9, -2.2, 0.1], "CCSD(T)": [-4.8, -1.4, 0.7]}}, "NH3": {"fastest_at_400_°C": "NH3 → NH2 + H", "log10 of a ceiling on the calculated channels' forward rate per second at 200, 300 and 400 °C": {"ωB97M-V": [-38.2, -29.6, -23.6], "PBE0-D3(BJ)": [-36.8, -28.6, -22.7], "r²SCAN-D4": [-36.3, -28.1, -22.3], "ωB97M(2)": [-38.4, -29.8, -23.8], "CCSD(T)": [-37.9, -29.4, -23.5]}}}}, "simulated_growth": {"about": "Simulated every 25 °C. Growth is the metal's atoms a nm² in the last cycle, and counts from 0.15. It's unlimited, as in chemical vapour deposition, if it's over 30 or if a dose of the precursor by itself still deposits over a quarter as much after 200 to 1,900 s of it, on the shared steps, which lack any traps or routes that this cycle's add. That deposit may then still be changing, by tenfold or more. What one reactant deposits otherwise is named at about that share, and etching is a net loss of the metal. Such rates assume an endless supply of gas. Self-limited growth needn't be saturated, since the cycle may clear the residues that stop a reactant by itself. A window is where growth is self-limited, the metal's share of the deposit is within 9 at.% of the film's, the precursor doesn't go on depositing with its residues, and no foreign solid is named. One is named only if it's favoured at the end of every dose (in unlimited growth, of the precursor's), among the elements and the incomplete set of compounds, nearly all binary, that were calculated. The face also has to hold over one atom a nm² of each of its foreign elements, even if only in whole ligands, so a solid may be favoured within a window too. Of several, the one that gains most for each of its atoms is named, though another may be more stable. All four functionals put every checked deposition from a halide, a carbonyl or RuO4 too far uphill, by about half of its enthalpy's mean size, so a lack of growth, or etching, may be false even where they agree.", "doubt": "WBr4 (which is assumed to be as volatile as WCl4) leaves as fast as its vapour pressure in the model allows at 150 °C in rev-vdW-DF2; 200 °C in optB88-vdW. That rate is an upper bound, and the pressure can be several powers of ten off, so any etching, onset or end of growth there is unsure. Up to 400 °C the film is etched as WBr4 (which is assumed to be as volatile as WCl4) in only some functionals (375 to 400 °C in RPBE), so that may be their error. Near or below the simulated amounts of NH* and N*, DFT's layers rebuild the face or react, so their saturation is unsure, and a real face may go on reacting.", "rev-vdW-DF2": {"outcomes": {"50 °C": "no growth of W", "75 to 325 °C": "no growth of W, with solid W2N favoured", "350 to 425 °C": "no growth of W", "450 to 500 °C": "unlimited growth", "525 °C": "no growth of W", "550 to 650 °C": "etching"}, "°C": [100, 150, 200, 250, 300, 350, 400], "W in a cycle": [0, 0, 0, 0, 0, 0, 0], "W from the precursor alone": [0, 0, 0, 0, 0, 0, 0], "at_400_°C_where_the_cycles_give_no_growth": {"left_on_each_nm2": {"Br*": 8.4, "N*": 8.2}, "most_limiting_step": "2 Br* → Br2(g), in the dose and purge of WBr5. Its barrier on the bare face is 5.32 eV. Made ten times faster both ways, it raises the growth a few cycles later from 0.0029 to 0.14, the most of 14 tried that pile up no residue. Over the last 20 of 200 more cycles the mean growth is 0.14 with that haste, and 0.0029 without."}}, "r²SCAN+rVV10": {"outcomes": {"50 to 100 °C": "no growth of W", "125 to 350 °C": "no growth of W, with solid W2N favoured", "375 to 500 °C": "no growth of W", "525 °C": "self-limited growth", "550 to 600 °C": "no growth of W", "625 to 650 °C": "etching"}, "°C": [100, 150, 200, 250, 300, 350, 400], "W in a cycle": [0, 0, 0, 0, 0, 0, 0], "W from the precursor alone": [0, 0, 0, 0, 0, 0, 0], "at_400_°C_where_the_cycles_give_no_growth": {"left_on_each_nm2": {"N*": 9.7, "Br*": 8.8}}}, "optB88-vdW": {"outcomes": {"50 to 75 °C": "no growth of W", "100 to 325 °C": "no growth of W, with solid W2N favoured", "350 to 475 °C": "no growth of W", "500 to 650 °C": "etching"}, "°C": [100, 150, 200, 250, 300, 350, 400], "W in a cycle": [0, 0, 0, 0, 0, -0.012, -0.1], "W from the precursor alone": [0, 0, 0, 0, 0, 0, -0.069], "at_400_°C_where_the_cycles_give_no_growth": {"left_on_each_nm2": {"N*": 8.2, "Br*": 7.7}}}, "RPBE": {"outcomes": {"50 to 350 °C": "no growth of W", "375 to 650 °C": "etching"}, "°C": [100, 150, 200, 250, 300, 350, 400], "W in a cycle": [0, 0, 0, -0.006, -0.02, -0.1, -1.4], "W from the precursor alone": [0, 0, 0, 0, -0.015, -0.1, -1.5], "at_350_°C_where_the_cycles_give_no_growth": {"left_on_each_nm2": {"N*": 7.8, "Br*": 6.8}}}, "rev-vdW-DF2, if every adsorbate crowds every other": {"50 to 225 °C": "no growth of W", "250 to 375 °C": "no growth of W, with solid W2N favoured", "400 °C": "no growth of W", "425 °C": "self-limited growth", "450 to 500 °C": "unlimited growth", "525 °C": "no growth of W", "550 to 650 °C": "etching"}, "rev-vdW-DF2, if a metal atom can join or leave the film with one halogen, as at a kink": {"50 °C": "no growth of W", "75 to 325 °C": "no growth of W, with solid W2N favoured", "350 to 450 °C": "no growth of W", "475 to 650 °C": "etching"}}, "one_simulated_cycle": {"about": "Cycle 4 of rev-vdW-DF2's simulation at 400 °C, on each nm². Only the largest amounts are given.", "doses": [{"dose": "WBr5", "gases_given_off_less_taken_up": {"WBr5(g)": -1800, "WBr4(g)": 1800, "Br2(g)": 890, "Br(g)": 0.23, "N2(g)": 0.15}, "left_after_its_purge": {"Br*": 8.7, "N*": 7.9}}, {"dose": "NH3", "gases_given_off_less_taken_up": {"H2(g)": 56, "NH3(g)": -38, "N2(g)": 19, "Br2(g)": 0.14, "HBr(g)": 0.0098, "Br(g)": 0.0076}, "left_after_its_purge": {"Br*": 8.4, "N*": 8.2}}]}, "simulated_window_up_to_400_°C": {"rev-vdW-DF2": "none", "r²SCAN+rVV10": "none", "optB88-vdW": "none", "RPBE": "none", "agreement": "No functional has one.", "rev-vdW-DF2, if every adsorbate crowds every other": "none", "rev-vdW-DF2, if a metal atom can join or leave the film with one halogen, as at a kink": "none"}}